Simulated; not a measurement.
{"formula": "Ga2AlTe3", "space_group": "C2/m", "property": "spin–orbit splittings at the band edges", "method": {"name": "r²SCAN with spin–orbit coupling", "program": "dft", "known_error": "In our tests on 11 semiconductors with no atom heavier than tellurium, r²SCAN's split-off energies were typically 5% under the measured ones (in Carrier and Wei, arXiv:cond-mat/0403409), while its gaps are usually too narrow, and its spin splittings have had only one test against measurement (Sakano et al., arXiv:1205.3005)."}, "notes": ["The bands, and so the gap, were made self-consistent with spin–orbit coupling, with no atom moved.", "The crystal has an inversion, which with time reversal keeps every level twofold, so no band's spins are split.", "Coordinates of k are in the reciprocal axes of the conventional cell.", "The remaining notes are on the crystal's structure and ground state.", "The gap in r²SCAN+rVV10 is typically 20 to 30% too narrow, by our tests."], "values": {"r²SCAN_gap_without_the_coupling_eV": 1.58, "r²SCAN_gap_with_the_coupling_eV": 1.54, "valence_top_at": "zone-boundary point k = (1, 0, −0.5)", "conduction_bottom_at": "near k = (0.97, 0.47, −0.49)", "valence_spin_splitting_meV": 0, "valence_spin_splitting_coefficient_α_eV_Å": 0, "conduction_spin_splitting_meV": 0, "conduction_spin_splitting_coefficient_α_eV_Å": 0}, "structure": {"cell": {"a": 17.788, "b": 4.083, "c": 10.621, "beta": 106.38}, "sites": [["Ga", "4i", 0.0637, 0, 0.081], ["Ga", "4i", 0.2614, 0, 0.6909], ["Al", "4i", 0.3658, 0, 0.5793], ["Te", "4i", 0.0401, 0, 0.3223], ["Te", "4i", 0.3384, 0, 0.3226], ["Te", "4i", 0.345, 0, 0.9446]], "relaxed_in": "r²SCAN+rVV10", "starting_structure": "a calculated one from the Open Quantum Materials Database"}, "ground_state": {"method": "r²SCAN+rVV10", "program": "dft", "energy_above_hull_meV_per_atom": 0, "magnetic_order": "none"}, "notes_on_the_results": {"notes": ["Without the coupling, neither edge is a threefold level that lies clear of the other bands, so no split-off energy is given."]}, "run_times": {"this_property": ["r²SCAN single point, 2 runs (12 atoms): 13 s (36 k-points) and 24 s (120 k-points) on 4 vCPUs (AMD EPYC).", "r²SCAN single point with band energies, 2 runs (12 atoms, 36 k-points): 11 s (bands at 64 k-points) and 16 s (bands at 50 k-points) on 16 vCPUs.", "r²SCAN single point with band energies, 2 runs (12 atoms, 36 k-points): 14 s (bands at 11 k-points) and 22 s (bands at 25 k-points) on 4 vCPUs (AMD EPYC).", "r²SCAN+SOC single point with band energies (12 atoms, 36 k-points, with a search for the band edges over many further k-points): 21 s on 16 vCPUs (AMD EPYC).", "Together these used 18 vCPU-minutes."]}}